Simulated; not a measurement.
{"formula": "Sr4AgAuN", "space_group": "Cmcm", "property": "optical response and colour of a metal", "method": {"name": "r²SCAN", "program": "dft", "known_error": "In our tests on 21 metals, its reflectance near 633 nm missed the measured one by 4 percentage points in the median, but by 19 to 28 in copper, TiN and AuAl₂, and in an earlier test by 38 in VN."}, "notes": ["The spectrum is that of independent particles, without local fields or spin–orbit coupling. The free electrons' damping isn't calculated, but taken as 0.1 eV. The transitions between bands are smeared by 0.1 eV, and their lifetimes, which would smooth peaks and dips, are left out.", "A reflectance is a flat surface's at normal incidence, and the colour is that of its mirror reflection in daylight. They and ε are means over polarisations. The film is free-standing and has that mean ε, and the sunlight is AM1.5G. The sphere is far smaller than the wavelength, and a value for a range is a mean over photon energy. The dip is the lowest clear local minimum from 390 to 750 nm, and its place is only rough.", "The lowest plasmon is taken as the first energy at which ε₁ rises through zero with an ε₂ under 2, or under 5 if that zero is sharp. The strongest peak of energy loss can lie far higher."], "structure": {"cell": {"a": 7.275, "b": 15.979, "c": 7.244}, "sites": [["Sr", "4c", 0, 0.0834, 0.25], ["Sr", "4c", 0, 0.413, 0.25], ["Sr", "8d", 0.25, 0.25, 0], ["Ag", "4c", 0, 0.6127, 0.25], ["Au", "4c", 0, 0.8825, 0.25], ["N", "4c", 0, 0.2499, 0.25]], "relaxed_in": "r²SCAN", "starting_structure": "a calculated one from the Alexandria database"}, "values": {"unscreened_plasma_energy_of_free_electrons_eV": 2.67, "least_unscreened_plasma_energy_over_polarisations_eV": 2.35, "polarisation_of_plasmon_and_onset": "along c", "lowest_plasmon_eV": 6.46, "interband_onset_eV": null, "reflectance_percent": {"450 nm": 31, "550 nm": 35, "633 nm": 33, "650 nm": 35}, "permittivity_at_633_nm": {"ε1": 0.05, "ε2": 5.9}, "dip_in_reflectance": {"wavelength_nm": 490, "reflectance_percent": 28}, "interband_ε2": {"0.5 eV": 20, "0.75 eV": 14, "1 eV": 23, "1.25 eV": 22, "1.5 eV": 7.8, "2 eV": 6.0, "3 eV": 5.6, "5 eV": 4.0}, "colour_CIELAB": {"L*": 65, "a*": -1, "b*": 5, "C*": 5}, "sunlight_absorbed_by_an_opaque_piece_percent": 54, "daylight_through_a_10_nm_film_percent": 56, "width_of_hyperbolic_range_eV": 0.0, "absorption_of_a_small_sphere_in_water_um2_per_um3": {"400 to 700 nm": 31, "700 to 1350 nm": 12}, "mean_interband_ε2_from_800_to_2500_nm": 18}, "ground_state": {"method": "r²SCAN", "program": "dft", "energy_above_hull_meV_per_atom": 79, "magnetic_order": "none"}, "notes_on_the_results": {"notes": ["The free electrons' plasma energy is 2.67 eV (2.8 along a, 2.4 along b and 2.8 along c). The plasmon is given for light polarised along c, where the crystal conducts best. That polarisation's ε₁ first rises through zero at 0.78 eV, but with an ε₂ of 13 that is too damped to count as a plasmon. The lowest zero that is sharp, or has little loss, is the plasmon at 6.46 eV. By axis, the lowest plasmons are: 3.41 eV (a zero at 0.77 eV is too damped) along a, 6.43 eV (a zero at 0.53 eV is too damped) along b and 6.46 eV (a zero at 0.78 eV is too damped) along c.", "Up to 8 eV, the mean ε₂ of the transitions between bands has local peaks of 28 at 1.1 eV, 5.6 at 3.8 eV and 4.2 at 5.3 eV. For light polarised along c, the ε₂ of the transitions between bands is already over 1 at 0.3 eV, the lowest energy that is looked at, so no onset is given. A clear window, in which it stays under 1 just above the plasmon, is looked for only where the plasmon lies under 5 eV.", "At 633 nm, by axis, ε is −0.49 + 6.1i along a, 1.2 + 5.3i along b and −0.57 + 6.2i along c. Depending on the polarisation, it reflects 36% along a, 28% along b and 36% along c, a contrast of 9 points by the unrounded values.", "Between 0.5 and 5 eV, a small sphere of it in water absorbs with its most prominent peak at 3.20 eV, where its cross-section for each volume is 54 μm² per μm³ and ε is −1.6 + 4.0i for the polarisation that absorbs most. The sphere's plasmon needs ε₁ near −3.5 and a small ε₂.", "From 1.74 eV to 2.46 eV, ε₁ is negative for one polarisation and positive for another, and that is the widest of several such stretches. But to count as hyperbolic it has to be larger in size than ε₂ in both, and no such range is 0.05 eV wide. Within that stretch it comes nearest at 2.32 eV, where ε is −1.3 + 5.2i along a, 4.0 + 6.4i along b and −1.3 + 5.2i along c."]}, "run_times": {"this_property": ["r²SCAN single point with independent-particle optics (14 atoms, 144 k-points, 36-point k-mesh for the optics, 238 bands, k·p interpolation between the k-points): 1.8 min on 4 vCPUs (AMD EPYC)."]}}